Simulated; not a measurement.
{"formula": "CoAuZn2", "space_group": "P4/mmm", "property": "magnetic ground state among collinear orders", "method": {"name": "r²SCAN", "program": "dft", "known_error": "On metals of V to Ni other than oxides and halides in our tests, it told rightly whether a magnet has a net moment or is an antiferromagnet in 82 of 96, made strong magnets' net moments 14% too large on average, and gave moments to 13 of 22 that have no magnetic order. Its competing phases and elements may have used any of our builds. Put on one zero, their energies agreed within 0.13 meV per atom in nine of ten, but about one magnetic run in fifty ended in another state."}, "notes": ["The moments are spins alone, and a site's is that within a sphere whose radius is about 0.4 of its atom's shortest bond.", "The values with spin–orbit coupling rest on a further run, with no atom moved and the spins started along c. All the others leave it out.", "r²SCAN puts the magnetic metals Cr, Fe and Co too low in energy beside many of their compounds, so one that has been made can seem unstable, most of all where that element is among its competing phases.", "Plain r²SCAN's moments in the antiferromagnetic metals that we tested were about right where the measured ones are large, but 1 to 2 μB too high where those are about 2 μB or less. Plain r²SCAN also gives moments, small or large, to many metals that have no magnetic order."], "caution": "Some of these results are doubtful; see the notes after them.", "values": {"magnetic_order": "antiferromagnetic", "kind_of_order_is_decided_in_this_method": true, "net_moment_μB_per_formula_unit": 0.0, "site_moments_μB": {"Co": [1.52, -1.52]}, "with_spin_orbit": {"sizes_of_spin_moments_μB": {"Co": 1.53}}, "without_it_on_the_same_k_points": {"sizes_of_spin_moments_μB": {"Co": 1.54}}, "list_of_orders": [{"order": "the ground state's order (spins opposed in all of the Co–Co pairs at 3.03 Å, none at 4.29 Å and none at 5.99 Å)", "energy_meV_per_magnetic_atom": -102}, {"order": "spins opposed in all of the Co–Co pairs at 3.03 Å, none at 4.29 Å and all at 5.99 Å", "energy_meV_per_magnetic_atom": -99}, {"order": "spins opposed in half of the Co–Co pairs at 3.03 Å, all at 4.29 Å and none at 5.99 Å", "energy_meV_per_magnetic_atom": -76}, {"order": "spins opposed in half of the Co–Co pairs at 3.03 Å, all at 4.29 Å and all at 5.99 Å", "energy_meV_per_magnetic_atom": -72}, {"order": "parallel spins", "energy_meV_per_magnetic_atom": 0}]}, "structure": {"cell": {"a": 3.017, "c": 6.05}, "sites": [["Co", "1a", 0, 0, 0], ["Au", "1b", 0, 0, 0.5], ["Zn", "2h", 0.5, 0.5, 0.2191]], "relaxed_in": "r²SCAN", "starting_structure": "a guess, made by putting other elements into a known structure and scaling its cell"}, "ground_state": {"method": "r²SCAN", "program": "dft", "energy_above_hull_meV_per_atom": 53}, "notes_on_the_results": {"notes": ["By their coarse meshes of k-points, the list's energies can be several meV off.", "Spins are opposed in all of the Co–Co pairs at 3.02 Å and in none at 4.27 Å. The spins form alternating (110) layers, 2.1 Å apart.", "This is the lowest state found from 12 collinear starts. The list's distances and energies, per Co, are from rougher runs with fewer k-points, on the structure relaxed from parallel spins. With the two compared states relaxed and with the full k-points, this state lies 111 meV per Co below parallel spins. The list leaves out further states, from −12.9 up."]}}